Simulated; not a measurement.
{"conductor": "Rh (fcc)", "boundary": "Σ11 (113)[1-10] symmetric tilt boundary", "disorientation_deg": 50.5, "guest": "Sn", "series": ["The resistance that guests add to the Σ11 (113)[1-10] symmetric tilt boundary of Rh (fcc)", "The resistance that Sn adds to conductors' grain boundaries"], "method": "Landauer transmission at zero bias between two semi-infinite perfect crystals, from plane-wave PAW DFT in our DFT code, in r²SCAN, PBEsol and LAK (the meta-GGA of Lebeda, Aschebrock and Kümmel), all on one structure. The junction's potential comes from a slab of 45 atoms, with about 15 Å or more of each crystal, k-points that span 38 Å or more, a Gaussian smearing of 0.1 eV and no search for lower electronic states. Each crystal's potential comes from a bulk run of its own. The plane waves fade out smoothly around 450 eV in r²SCAN, 360 eV in PBEsol and 570 eV in LAK. The conductance per area, G, is averaged over the electrons' energies at 300 K, with the atoms at rest, and is summed over 1,334 inequivalent k-points in r²SCAN, which the program refined. With G₁ and G₂ the perfect crystals' ballistic conductances, the specific resistance is 1/G − (1/G₁ + 1/G₂)/2, a formula that takes the arriving electrons' directions to be randomised. 1 fΩ m² is 10⁻¹⁵ Ω m². Those sizes and methods are of the cell with 8.35 guests per nm². The clean boundary has the same cutoffs, in its own repeat.", "structure_found_by": "The clean boundary is flat, ordered and at 0 K. 3,020 trials on interatomic potentials, ranked by the learned potential PET-MAD, proposed its forms. r²SCAN relaxed the best in a periodic bicrystal, whose boundaries are about 14 Å apart, and this is the lowest that ended soundly, or the simplest that ties with it. It was then set between two perfect crystals at r²SCAN's lattice, which were held at the offset of that bicrystal's grains, and r²SCAN relaxed the 22 Å between them again, in a slab with about 7 Å or more of each. At 1.19 guests per nm², a learned potential proposed the guest's sites, r²SCAN relaxed 4 of them, and the lowest sound one was taken. Each denser cell starts from that site in a smaller repeat, with no new search, so it needn't be the lowest form at its coverage, and whether it would form wasn't calculated. Every cell was relaxed as a bicrystal with guests at one of its two boundaries, whose grains could part and slide, and then between perfect crystals as the clean one was. The guests are an ordered array, and not a random one. The dilute guest had no moment over 0.1 μB, so no cell has spin.", "tests": "On 15 ordered grain boundaries in 11 conductors, 25 Å of each crystal in the slab changed the resistance by at most 0.5%. Relaxing a region about 10 Å thicker around each of those boundaries changed its resistance by at most 2%. As a second code, SIESTA with TBtrans repeated 200 of our smaller ordered boundaries in PBEsol, on the same structures and by the same formula. Of those, 95 had a guest, and 183 were drawn at random. It gave no result on 2 more. Our DFT code's whole resistance differed from SIESTA's by a median 1.3%, and by at most 20%. In seven null tests, in which the guest was the host's own atom in a shaken supercell, the resistance came within 1.5% of the clean boundary's, and our margin for a real change is twice that. Without the refined run, what the guests add in the main method moved by a median 0.2% of the clean boundary's resistance, and by at most 3%, in 51 cells of 19 cases. A null test at copper's coherent twin was then 3.6% off, so without that run the margin is 7% at a boundary that reflects under a tenth.", "lab_check": "We found no usable measurement of what a known amount of an impurity adds to a boundary's resistance. On elemental metals' clean boundaries this method missed its lab check, as in earlier studies, since real polycrystals resisted up to several times as much.", "the_dilute_site": {"about": "In r²SCAN, PBEsol and RPBE, on r²SCAN's structures, scaled to each method's lattice, at a fixed length and at 0 K. A negative energy favours the boundary over the guest's lowest site in the bulk. In 20 tests, twice the area moved such an energy by about 0.04 eV on average (3 to 6% of the mean size), and by 0.2 eV at most. The lab check above isn't of these energies.", "sort": "in place of Rh", "distance_from_the_boundary's_plane_A": 0.0, "segregation_energy_eV": {"r²SCAN": -0.29, "PBEsol": -0.32, "RPBE": -0.27}}, "by_coverage": [{"guests_per_nm2": 1.19, "guests'_spacing_along_their_rows_and_between_those_A": [8.9, 9.4], "doubts": ["Some of these results are doubtful; see the notes after them."], "results": {"r²SCAN": {"specific_resistance_fOhm_m2": 0.266, "conductance_per_fOhm_m2": 1.45, "perfect_crystal's_ballistic_conductance_per_fOhm_m2": 2.36, "percent_of_channels_reflected": 38.6, "program's_estimate_of_the_k_sum's_error_in_the_conductance_percent": 0.9}, "PBEsol": {"specific_resistance_fOhm_m2": 0.272, "conductance_per_fOhm_m2": 1.433, "perfect_crystal's_ballistic_conductance_per_fOhm_m2": 2.35, "percent_of_channels_reflected": 39.0, "program's_estimate_of_the_k_sum's_error_in_the_conductance_percent": 0.9}, "LAK": {"specific_resistance_fOhm_m2": 0.259, "conductance_per_fOhm_m2": 1.47, "perfect_crystal's_ballistic_conductance_per_fOhm_m2": 2.38, "percent_of_channels_reflected": 38.1, "program's_estimate_of_the_k_sum's_error_in_the_conductance_percent": 0.8}}, "clean_boundary's_specific_resistance_fOhm_m2": {"r²SCAN": 0.194, "PBEsol": 0.201, "LAK": 0.186}, "added_resistance_fOhm_m2": {"r²SCAN": 0.072, "PBEsol": 0.071, "LAK": 0.073}, "added_as_percent_of_the_clean": {"r²SCAN": 37, "PBEsol": 35, "LAK": 39}, "agreement": "All 3 methods with a value have it raise the resistance, by 35% to 39%.", "in_r²SCAN": {"guest's_neighbours_within_1.25_times_its_shortest_bonds_A": {"Rh": [2.73, 2.73, 2.74, 2.74, 2.76, 2.76, 2.76, 2.76, 2.82, 2.82, 2.82, 2.82]}, "widening_over_the_clean_boundary_A": 0.04, "grains'_slide_from_the_start_A": 0.0, "largest_change_in_a_distance_under_3.5_A_from_the_start_A": 0.01, "guest's_Bader_charge_e": 0.86}, "notes_on_the_results": {"doubts": ["In r²SCAN and PBEsol and LAK this cell or the clean one lacks the second, refined self-consistent run, so their difference is less sure."]}}, {"guests_per_nm2": 2.78, "guests'_spacing_along_their_rows_and_between_those_A": [6.0, 6.0], "doubts": ["Some of these results are doubtful; see the notes after them."], "results": {"r²SCAN": {"specific_resistance_fOhm_m2": 0.396, "conductance_per_fOhm_m2": 1.221, "perfect_crystal's_ballistic_conductance_per_fOhm_m2": 2.36, "percent_of_channels_reflected": 48.3, "program's_estimate_of_the_k_sum's_error_in_the_conductance_percent": 1.0}, "PBEsol": {"specific_resistance_fOhm_m2": 0.404, "conductance_per_fOhm_m2": 1.204, "perfect_crystal's_ballistic_conductance_per_fOhm_m2": 2.35, "percent_of_channels_reflected": 48.6, "program's_estimate_of_the_k_sum's_error_in_the_conductance_percent": 0.9}, "LAK": {"specific_resistance_fOhm_m2": 0.384, "conductance_per_fOhm_m2": 1.245, "perfect_crystal's_ballistic_conductance_per_fOhm_m2": 2.39, "percent_of_channels_reflected": 47.8, "program's_estimate_of_the_k_sum's_error_in_the_conductance_percent": 0.8}}, "clean_boundary's_specific_resistance_fOhm_m2": {"r²SCAN": 0.194, "PBEsol": 0.201, "LAK": 0.186}, "added_resistance_fOhm_m2": {"r²SCAN": 0.202, "PBEsol": 0.203, "LAK": 0.198}, "added_as_percent_of_the_clean": {"r²SCAN": 104, "PBEsol": 101, "LAK": 106}, "agreement": "All 3 methods with a value have it raise the resistance, by 101% to 106%.", "in_r²SCAN": {"guest's_neighbours_within_1.25_times_its_shortest_bonds_A": {"Rh": [2.71, 2.71, 2.73, 2.73, 2.78, 2.78, 2.78, 2.78, 2.83, 2.83, 2.83, 2.83]}, "widening_over_the_clean_boundary_A": 0.1, "grains'_slide_from_the_start_A": 0.0, "largest_change_in_a_distance_under_3.5_A_from_the_start_A": 0.06, "guest's_Bader_charge_e": 0.85}, "notes_on_the_results": {"doubts": ["In r²SCAN and PBEsol and LAK this cell or the clean one lacks the second, refined self-consistent run, so their difference is less sure."]}}, {"guests_per_nm2": 8.35, "guests'_spacing_along_their_rows_and_between_those_A": [2.7, 4.5], "doubts": ["Some of these results are doubtful; see the notes after them."], "results": {"r²SCAN": {"specific_resistance_fOhm_m2": 0.758, "conductance_per_fOhm_m2": 0.8456, "perfect_crystal's_ballistic_conductance_per_fOhm_m2": 2.36, "percent_of_channels_reflected": 64.1, "program's_estimate_of_the_k_sum's_error_in_the_conductance_percent": 0.8}, "PBEsol": {"specific_resistance_fOhm_m2": 0.75, "conductance_per_fOhm_m2": 0.8499, "perfect_crystal's_ballistic_conductance_per_fOhm_m2": 2.35, "percent_of_channels_reflected": 63.8, "program's_estimate_of_the_k_sum's_error_in_the_conductance_percent": 0.7}, "LAK": {"specific_resistance_fOhm_m2": 0.759, "conductance_per_fOhm_m2": 0.8487, "perfect_crystal's_ballistic_conductance_per_fOhm_m2": 2.38, "percent_of_channels_reflected": 64.4, "program's_estimate_of_the_k_sum's_error_in_the_conductance_percent": 0.8}}, "clean_boundary's_specific_resistance_fOhm_m2": {"r²SCAN": 0.194, "PBEsol": 0.201, "LAK": 0.186}, "added_resistance_fOhm_m2": {"r²SCAN": 0.564, "PBEsol": 0.549, "LAK": 0.573}, "added_as_percent_of_the_clean": {"r²SCAN": 291, "PBEsol": 273, "LAK": 308}, "agreement": "All 3 methods with a value have it raise the resistance, by 273% to 308%.", "in_r²SCAN": {"guest's_neighbours_within_1.25_times_its_shortest_bonds_A": {"Sn": [2.69, 2.69], "Rh": [2.77, 2.77, 2.8, 2.8, 2.8, 2.8, 2.85, 2.85, 2.85, 2.85]}, "widening_over_the_clean_boundary_A": 0.27, "grains'_slide_from_the_start_A": 0.0, "largest_change_in_a_distance_under_3.5_A_from_the_start_A": 0.11, "guest's_Bader_charge_e": 0.66}, "notes_on_the_results": {"doubts": ["In r²SCAN and PBEsol and LAK this cell or the clean one lacks the second, refined self-consistent run, so their difference is less sure."]}}], "the_boundary": {"about": "In r²SCAN, for the clean boundary in the periodic bicrystal. A bond joins atoms within 3.24 Å. An atom is disturbed if its neighbours lie, as a root mean square, over a tenth of the shortest bond from their places in either grain.", "lattice_constants_A": [3.801, 3.801, 3.801], "energy_J_m2": 0.515, "excess_volume_A3_per_A2": 0.12, "repeat's_area_A2": 12.0, "the_boundary's_plane_is": "a mirror", "disturbed_atoms_per_nm2": 25.0, "net_bonds_missing_per_nm2": 8.3, "shortest_distances_A": {"bicrystal": {"Rh–Rh": 2.53}, "bulk": {"Rh–Rh": 2.69}}}, "structure_at_8.35_guests_per_nm2": {"guest's_place_among_the_atoms_between_counted_from_0": 9, "repeat_in_the_plane_A": [[2.6874, 0.0, 0.0], [1.3437, 4.4566, 0.0]], "lower_crystal": {"fills_the_heights_below_A": 2.926, "vectors_A": [[-2.6874, 0.0, 0.0], [1.3437, -4.4566, 0.0], [1.3437, -2.0257, 1.1459]], "atoms_A": [["Rh", 1.342, 0.006, 6.936]]}, "atoms_between_A": [["Rh", 1.342, 1.628, 3.508], ["Rh", 1.342, 4.061, 4.648], ["Rh", 2.686, 2.036, 5.791], ["Rh", 1.342, 0.012, 6.948], ["Rh", 1.342, 2.441, 8.08], ["Rh", 2.686, 0.409, 9.217], ["Rh", 2.686, 2.847, 10.389], ["Rh", 1.342, 0.833, 11.517], ["Rh", 1.342, 3.251, 12.646], ["Sn", 2.686, 1.209, 14.005], ["Rh", 1.342, 3.252, 15.364], ["Rh", 1.342, 0.833, 16.493], ["Rh", 2.686, 2.848, 17.621], ["Rh", 2.686, 0.41, 18.793], ["Rh", 1.343, 2.443, 19.93], ["Rh", 1.343, 0.013, 21.062], ["Rh", 2.686, 2.038, 22.219], ["Rh", 1.343, 4.062, 23.362], ["Rh", 1.343, 1.63, 24.502]], "upper_crystal": {"fills_the_heights_above_A": 25.084, "vectors_A": [[2.6874, 0.0, 0.0], [-1.3437, 4.4566, 0.0], [-1.3437, 2.0257, 1.1459]], "atoms_A": [["Rh", 1.343, 0.008, 21.074]]}}, "run_times": ["r²SCAN relaxation between two leads, in our DFT code, 2 runs (31 atoms): 23 to 169 s each on 16 vCPUs (AMD EPYC, Intel Xeon).", "r²SCAN relaxation of a bicrystal and its third vector, in our DFT code (168 atoms): 456 s on 32 vCPUs (Intel Xeon).", "r²SCAN relaxation of a bicrystal and its third vector, in our DFT code (168 atoms): 12 s on one H200.", "r²SCAN relaxation between two leads, in our DFT code, 2 runs (93 to 217 atoms): 107 to 393 s each on 32 vCPUs (AMD EPYC).", "r²SCAN transmission in our DFT code, 2 runs (135 to 315 atoms): 993 to 6,649 s each on 32 vCPUs (AMD EPYC).", "PBEsol transmission in our DFT code, 2 runs (135 to 315 atoms): 1,026 to 17,973 s each on 32 vCPUs (AMD EPYC, Intel Xeon).", "LAK transmission in our DFT code, 2 runs (135 to 315 atoms): 1,939 to 28,348 s each on 32 vCPUs (AMD EPYC, Intel Xeon).", "r²SCAN transmission in our DFT code, 2 runs (45 atoms): 220 to 637 s each on 16 vCPUs (AMD EPYC).", "PBEsol transmission in our DFT code, 2 runs (45 atoms): 191 to 437 s each on 16 vCPUs (AMD EPYC).", "LAK transmission in our DFT code, 2 runs (45 atoms): 866 to 1,073 s each on 16 vCPUs (Intel Xeon).", "r²SCAN relaxation of a bicrystal and its third vector, in our DFT code, 4 runs (24 to 72 atoms): 20 to 86 s each on 16 vCPUs (AMD EPYC)."]}